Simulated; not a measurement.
{"formula": "Zr6Fe5Co", "space_group": "Immm", "property": "relaxed structure and formation energy", "method": {"name": "r²SCAN", "program": "dft", "known_error": "On magnetic metals in our tests, it missed measured formation enthalpies by 0.08 eV per atom and volumes by 2% on average. Its competing phases and elements may have used any of our builds. Put on one zero, their energies agreed within 0.13 meV per atom in nine of ten, but about one magnetic run in fifty ended in another state."}, "notes": ["A learned potential took the relaxation's first steps, and DFT finished it. No distortion of lower symmetry was looked for, except any that an order of spins or orbitals brings, so the crystal may be unstable against one.", "The hull is built from a list of measured and predicted phases of these elements, in the same method. Most of those were relaxed by a learned potential and then loosely by DFT, which in a few left the potential's cell as it was.", "In our tests the cohesive energies of 22 transition metals missed by 0.4 eV per atom on average, and a compound carries its elements' errors in proportion.", "The states at the Fermi level are averaged over about 0.1 eV.", "A label such as Zr1 counts that element's sites, in the structure's order.", "The formation energy is relative to ω-Zr (lower in r²SCAN than its usual form), ferromagnetic bcc Fe and ferromagnetic fcc Co (lower in r²SCAN than its usual form).", "Our list of phases has no other structure of this formula, so none was compared.", "r²SCAN puts the magnetic metals Cr, Fe and Co too low in energy beside many of their compounds, so one that has been made can seem unstable, most of all where that element is among its competing phases. In our tests, the formation energies of CoSb, Co₂P, Zr₂Co, HfCo₂, FeGe, FeSi and Cr₃Si lay about 0.1 to 0.2 eV per atom above measured ones, but those of Pt's alloys with Cr or Fe (CrPt₃, FePt, FePt₃ and Fe₃Pt) lay about as far below.", "r²SCAN can give a metal moments that are too large, or that the real one lacks, and can choose the wrong order."], "structure": {"cell": {"a": 4.534, "b": 6.293, "c": 13.611}, "sites": [["Zr", "4g", 0, 0.2481, 0], ["Zr", "8l", 0, 0.2509, 0.3325], ["Fe", "2b", 0, 0.5, 0.5], ["Fe", "4i", 0, 0, 0.1661], ["Fe", "4j", 0.5, 0, 0.3337], ["Co", "2c", 0.5, 0.5, 0]], "relaxed_in": "r²SCAN", "before_relaxation": {"source": "a calculated one from the Alexandria database", "space_group": "Immm", "cell": {"a": 4.496, "b": 6.354, "c": 13.496}, "sites": [["Zr", "4g", 0, 0.2489, 0], ["Zr", "8l", 0, 0.2504, 0.3327], ["Fe", "2b", 0, 0.5, 0.5], ["Fe", "4i", 0, 0, 0.1661], ["Fe", "4j", 0.5, 0, 0.3329], ["Co", "2c", 0.5, 0.5, 0]]}}, "values": {"formation_energy_eV_per_atom": -0.081, "energy_above_hull_meV_per_atom": 97, "cohesive_energy_eV_per_atom": 5.26, "band_gap_eV": 0.0, "states_at_fermi_level_per_eV_per_atom": 0.45, "unenhanced_sommerfeld_coefficient_mJ_per_K2_per_mol_of_atoms": 1.05, "density_g_per_cm3": 7.57, "volume_Å3_per_atom": 16.18, "magnetic_order": "antiferromagnetic", "kind_of_order_is_decided_in_this_method": true, "net_moment_μB_per_formula_unit": 0.0, "dimensions_of_bonding": 3, "is_polar": false, "nearest_neighbours_Å": {"Zr–Fe": 2.75, "Zr–Co": 2.77}, "neighbours": {"Zr1": "6 Fe (4 at 2.75 and 2 at 2.76 Å), 2 Co at 2.77 Å and 6 Zr (1 at 3.12, 1 at 3.17 and 4 at 3.22 Å)", "Zr2": "7 Fe (1 at 2.75, 5 at 2.76 and 1 at 2.77 Å), 1 Co at 2.77 Å and 6 Zr at 3.14 to 3.22 Å", "Fe1": "8 Zr (4 at 2.75 and 4 at 2.77 Å), 2 Co at 3.15 Å and 4 Fe at 3.20 Å", "Fe2": "8 Zr (2 at 2.75 and 6 at 2.76 Å) and 6 Fe (2 at 3.15, 2 at 3.20 and 2 at 3.22 Å)", "Fe3": "8 Zr (2 at 2.75 and 6 at 2.76 Å), 4 Fe (2 at 3.15 and 2 at 3.22 Å) and 2 Co at 3.20 Å", "Co": "8 Zr at 2.77 Å and 6 Fe (2 at 3.15 and 4 at 3.20 Å)"}, "lowest_mixture_of_other_formulas": [{"formula": "ZrFe2", "space_group": "Fd-3m", "share_of_atoms": 0.625, "formation_energy_eV_per_atom": -0.199, "structure_is_from": "the Materials Project"}, {"formula": "Zr", "share_of_atoms": 0.208}, {"formula": "ZrCo", "space_group": "Pm-3m", "share_of_atoms": 0.167, "formation_energy_eV_per_atom": -0.318, "structure_is_from": "the Materials Project"}], "energy_above_that_mixture_meV_per_atom": 97}, "run_times": {"relaxation_and_ground_state": ["The learned potential PET-OMat, first guess at the structure, which DFT may not use (12 atoms): 10 s on 4 vCPUs (Intel Xeon).", "r²SCAN single point (12 atoms, 48 k-points, spin-polarised): 37 s on 4 vCPUs (AMD EPYC).", "r²SCAN single point, 3 runs (12 atoms, spin-polarised, light settings): from 21 s to 29 s (both of those: 240 k-points) on 16 vCPUs (AMD EPYC), summing to 75 s.", "r²SCAN relaxation, 5 runs (spin-polarised): from 25 s (24 atoms, 96 k-points, 5 steps) to 2.4 min (24 atoms, 108 k-points, 5 steps) on 16 vCPUs, summing to 6.0 min.", "r²SCAN single point (12 atoms, 240 k-points, light settings): 20 s on 4 vCPUs (Intel Xeon).", "r²SCAN single point, 61 runs (spin-polarised): from 8 s (12 atoms, 240 k-points, light settings) to 5.2 min (24 atoms, 120 k-points, light settings) on 16 vCPUs, summing to 42 min.", "r²SCAN single point with band energies (24 atoms, 240 k-points, bands at 138 k-points, spin-polarised): 3.4 min on 16 vCPUs (Intel Xeon).", "Together these used 14 vCPU-hours."]}}